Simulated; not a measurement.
{"material": "Tl(0001) on Ca-ended CaZrO₃(010) (orthorhombic perovskite structure)", "family": "metal films on oxides and halides", "design": {"metal": "Tl(0001)", "substrate": "CaZrO3(010):Ca"}, "interface": "Tl(0001) on Ca-ended CaZrO₃(010) (orthorhombic perovskite structure)", "metal_structure": "hcp", "model": "A clean film on a clean face, at 0 K. It is strained to a common cell with at least six of its atoms to a layer, and never to a smaller one or a multiple of that, even where the two lattices match, so it usually meets the face at many different sites. The work of adhesion is the work to part them, or twice the metal's surface energy if that is less. The contact angle follows from it by the Young–Dupré equation.", "method": "r²SCAN+rVV10 with PAW at 450 eV, in the DFT code. The learned potential PET-MAD searched for the face's reconstruction and the film's placing, and DFT relaxed the lowest that it found, with the ceramic's lower half held and the film's outer layers rigid. There is no dipole correction. Each material's crystal and surface energy, and an insulator's band edges, were calculated once beforehand, and aren't among this design's timed runs.", "check_against_measurements": {"summary": "The work of adhesion was compared with published wetting, mostly read at second hand (Harding 1970, Ogino 1973, Li 1992, Gladkikh 2015, and others). Nearly all is of liquid drops, whose works were divided by 0.78, the median ratio of the liquids' measured tensions to the calculated surface energies. On 46 pairs, changes were 0.73 J/m² off, against 0.84 for predicting none, but changes of substrate alone were no better than predicting none, and Fe, Co and Ni on silica came out about 1 J/m² too low. So the least change is supported only for a change of metal. A single contact angle, fitted to all pairs, does better, at 0.60. Pairs that reacted in the laboratory were left out, though some are allowed here, such as Ti on MgO. The angle was not scored, and the height and the barrier are unchecked. Three pairs that were found later, on Y₂O₃ and BaTiO₃, were missed by 0.4 to 0.6 J/m², and leave those figures nearly as they are. Only 16 of the listed crystals were compared, so the rest are unchecked, as are films of Sb, Bi and compounds.", "properties": {"work of adhesion": {"bar": "missed, with an error in a change of 0.73 J/m² where at most 0.45 was allowed, and 73% of signs right where 80% were needed", "least_change_taken_as_resolved": "0.8 J/m²"}}, "failed": {"a work of adhesion's change between two substrates": "an error in a change of 0.68 J/m², against a bar of 0.45 and 0.60 for predicting no change"}}, "warnings": ["This face's ending names its highest atoms, or an ionic crystal's highest cation, which needn't make up its whole outer plane."], "work_of_adhesion_J_per_m2": 0.58, "work_to_part_J_per_m2": 0.58, "work_to_part_before_sides_relax_J_per_m2": 0.67, "work_to_part_by_PET_MAD_J_per_m2": 0.37, "given_back_as_sides_relax_J_per_m2": {"film": 0.07, "ceramic": 0.02}, "contact_angle_degrees": 76, "metal_surface_energy_J_per_m2": 0.47, "ceramic_surface_energy_mean_of_both_faces_J_per_m2": 1.48, "first_layer_above_highest_ceramic_atom_angstrom": 2.77, "first_layer_to_nearest_ceramic_atom": {"Tl–Ca": {"least_angstrom": 3.29, "mean_angstrom": 3.42, "film_atoms": 6, "film_atoms_near_the_least": 5, "near_means_within_angstrom": 0.35}, "Tl–O": {"least_angstrom": 2.59, "mean_angstrom": 3.19, "film_atoms": 6, "film_atoms_near_the_least": 4, "near_means_within_angstrom": 0.35}, "Tl–Zr": {"least_angstrom": 4.41, "mean_angstrom": 4.91, "film_atoms": 6, "film_atoms_near_the_least": 3, "near_means_within_angstrom": 0.35}}, "in_the_top_angstrom_of_a_cell_of_the_bare_face": "2 O and 2 Ca", "area_angstrom2": 64.1, "film_principal_strains": [0.0633, -0.0476], "angle_as_laid_between_film_shortest_in_plane_bond_and_face_shortest_repeat_degrees": 0.0, "k_mesh": [5, 3, 1], "electron_barrier_with_HSE06_edges_eV": 2.2, "ceramic_HSE06_gap_on_its_mesh_eV": 5.66, "barrier_range_over_the_middle_atoms_eV": 0.14, "barrier_definition": "The bulk's HSE06 conduction edge, lined up on the electrostatic potential at the slab's middle atoms, less the slab's r²SCAN+rVV10 Fermi level. The range is the span of those atoms' line-ups. That span is between single sites of a thin, relaxed slab, and isn't the mean's error. In 173 test designs the innermost atoms alone moved the mean by at most about 0.25 eV.", "bulk_HSE06_and_r2SCAN_edges_seconds_on_16_CPUs": 69, "crystals": ["CaZrO₃ is indexed in Pnma, with a = 5.755 Å, b = 7.991 Å, c = 5.565 Å, as DFT relaxed it. It started from the Crystallography Open Database's entry 1532747, which PET-MAD relaxed first."], "structure_relaxed_by_PET_MAD": {"cell_angstrom": [[0.0, 5.755, 0.0], [-11.13, 0.0, 0.0], [0.0, 0.0, 36.63]], "elements": ["Ca", "Ca", "Ca", "Ca", "O", "O", "O", "O", "O", "O", "O", "O", "Zr", "Zr", "Zr", "Zr", "O", "O", "O", "O", "Ca", "Ca", "Ca", "Ca", "O", "O", "O", "O", "O", "O", "O", "O", "Zr", "Zr", "Zr", "Zr", "O", "O", "O", "O", "Ca", "Ca", "Ca", "Ca", "O", "O", "O", "O", "O", "O", "O", "O", "Zr", "Zr", "Zr", "Zr", "O", "O", "O", "O", "Ca", "Ca", "Ca", "Ca", "O", "O", "O", "O", "O", "O", "O", "O", "Zr", "Zr", "Zr", "Zr", "O", "O", "O", "O", "Tl", "Tl", "Tl", "Tl", "Tl", "Tl", "Tl", "Tl", "Tl", "Tl", "Tl", "Tl", "Tl", "Tl", "Tl", "Tl", "Tl", "Tl", "Tl", "Tl", "Tl", "Tl", "Tl", "Tl"], "positions_angstrom": [[-2.682, 5.404, 19.787], [-8.304, 5.41, 19.697], [-5.658, 2.533, 19.771], [-0.044, 2.537, 19.712], [-2.172, 3.172, 19.85], [-7.819, 3.149, 19.869], [-0.524, 0.274, 19.863], [-6.163, 0.289, 19.867], [-3.84, 1.121, 18.39], [-9.413, 1.13, 18.322], [-4.498, 4.002, 18.389], [-10.057, 4.009, 18.327], [-2.786, 2.862, 17.946], [-8.343, 2.86, 17.899], [-5.549, 5.739, 17.942], [-11.134, 5.739, 17.897], [-1.738, 4.666, 17.465], [-7.298, 4.665, 17.483], [-1.044, 1.784, 17.475], [-6.598, 1.792, 17.482], [-2.731, 0.293, 15.868], [-8.285, 0.287, 15.87], [-0.06, 3.168, 15.87], [-5.613, 3.168, 15.868], [-3.371, 2.624, 15.884], [-8.937, 2.624, 15.872], [-4.978, 5.503, 15.888], [-10.532, 5.5, 15.868], [-1.095, 1.717, 14.34], [-6.661, 1.717, 14.341], [-1.686, 4.596, 14.337], [-7.25, 4.594, 14.34], [-5.565, -0.005, 13.884], [-11.13, -0.006, 13.876], [-2.781, 2.871, 13.885], [-8.346, 2.871, 13.875], [-4.474, 4.014, 13.434], [-10.033, 4.018, 13.423], [-3.874, 1.135, 13.434], [-9.44, 1.14, 13.424], [-2.859, 5.455, 11.866], [-8.423, 5.455, 11.866], [-5.488, 2.578, 11.866], [-11.053, 2.578, 11.866], [-2.177, 3.12, 11.866], [-7.742, 3.12, 11.866], [-0.605, 0.242, 11.866], [-6.17, 0.242, 11.866], [-3.911, 1.182, 10.366], [-9.476, 1.182, 10.366], [-4.437, 4.059, 10.365], [-10.001, 4.059, 10.365], [-2.78, 2.863, 9.888], [-8.345, 2.863, 9.888], [-5.567, 5.741, 9.888], [-0.002, 5.741, 9.888], [-1.665, 4.584, 9.385], [-7.23, 4.584, 9.385], [-1.117, 1.706, 9.384], [-6.682, 1.706, 9.384], [-2.625, 0.254, 7.749], [-8.19, 0.254, 7.749], [-0.157, 3.131, 7.749], [-5.721, 3.131, 7.749], [-3.417, 2.656, 7.872], [-8.982, 2.656, 7.872], [-4.93, 5.534, 7.872], [-10.495, 5.534, 7.872], [-1.201, 1.574, 6.319], [-6.766, 1.574, 6.319], [-1.581, 4.452, 6.319], [-7.146, 4.452, 6.319], [-5.436, 0.012, 5.963], [-11.0, 0.012, 5.963], [-2.911, 2.89, 5.963], [-8.476, 2.89, 5.963], [-4.492, 3.999, 5.5], [-10.056, 3.999, 5.5], [-3.855, 1.121, 5.5], [-9.42, 1.121, 5.5], [-4.941, 8.698, 23.083], [-3.156, 5.829, 23.116], [-8.537, 8.524, 22.366], [-6.546, 5.76, 22.59], [-12.616, 8.656, 22.77], [-10.792, 5.68, 22.346], [-5.007, 5.178, 25.71], [-3.074, 8.066, 25.713], [-8.672, 5.203, 25.444], [-6.894, 8.06, 25.607], [-12.29, 5.193, 25.622], [-10.5, 8.078, 25.509], [-4.944, 8.569, 28.372], [-3.089, 5.691, 28.372], [-8.654, 8.569, 28.372], [-6.799, 5.691, 28.372], [-12.364, 8.569, 28.372], [-10.509, 5.691, 28.372], [-4.944, 4.732, 31.13], [-3.089, 7.61, 31.13], [-8.654, 4.732, 31.13], [-6.799, 7.61, 31.13], [-12.364, 4.732, 31.13], [-10.509, 7.61, 31.13]]}, "structure_relaxed_by_DFT": {"cell_angstrom": [[0.0, 5.755, 0.0], [-11.13, 0.0, 0.0], [0.0, 0.0, 36.63]], "elements": ["Ca", "Ca", "Ca", "Ca", "O", "O", "O", "O", "O", "O", "O", "O", "Zr", "Zr", "Zr", "Zr", "O", "O", "O", "O", "Ca", "Ca", "Ca", "Ca", "O", "O", "O", "O", "O", "O", "O", "O", "Zr", "Zr", "Zr", "Zr", "O", "O", "O", "O", "Ca", "Ca", "Ca", "Ca", "O", "O", "O", "O", "O", "O", "O", "O", "Zr", "Zr", "Zr", "Zr", "O", "O", "O", "O", "Ca", "Ca", "Ca", "Ca", "O", "O", "O", "O", "O", "O", "O", "O", "Zr", "Zr", "Zr", "Zr", "O", "O", "O", "O", "Tl", "Tl", "Tl", "Tl", "Tl", "Tl", "Tl", "Tl", "Tl", "Tl", "Tl", "Tl", "Tl", "Tl", "Tl", "Tl", "Tl", "Tl", "Tl", "Tl", "Tl", "Tl", "Tl", "Tl"], "positions_angstrom": [[-2.676, 5.396, 19.737], [-8.307, 5.399, 19.655], [-5.651, 2.521, 19.727], [-0.029, 2.522, 19.66], [-2.152, 3.174, 19.823], [-7.8, 3.156, 19.829], [-0.527, 0.277, 19.829], [-6.179, 0.294, 19.83], [-3.846, 1.13, 18.38], [-9.416, 1.139, 18.309], [-4.489, 4.009, 18.376], [-10.045, 4.017, 18.313], [-2.782, 2.859, 17.924], [-8.337, 2.859, 17.87], [-5.548, 5.737, 17.92], [-11.129, 5.736, 17.871], [-1.733, 4.668, 17.441], [-7.29, 4.665, 17.45], [-1.045, 1.785, 17.447], [-6.6, 1.791, 17.446], [-2.718, 0.302, 15.847], [-8.271, 0.298, 15.849], [-0.07, 3.177, 15.847], [-5.618, 3.179, 15.846], [-3.372, 2.633, 15.874], [-8.945, 2.631, 15.856], [-4.968, 5.512, 15.874], [-10.522, 5.508, 15.854], [-1.092, 1.725, 14.328], [-6.658, 1.726, 14.33], [-1.685, 4.603, 14.329], [-7.25, 4.603, 14.329], [-5.561, -0.0, 13.878], [-11.125, -0.001, 13.869], [-2.783, 2.877, 13.88], [-8.347, 2.876, 13.869], [-4.476, 4.013, 13.424], [-10.038, 4.017, 13.412], [-3.868, 1.136, 13.423], [-9.435, 1.14, 13.412], [-2.859, 5.455, 11.866], [-8.423, 5.455, 11.866], [-5.488, 2.578, 11.866], [-11.053, 2.578, 11.866], [-2.177, 3.12, 11.866], [-7.742, 3.12, 11.866], [-0.605, 0.242, 11.866], [-6.17, 0.242, 11.866], [-3.911, 1.182, 10.366], [-9.476, 1.182, 10.366], [-4.437, 4.059, 10.365], [-10.001, 4.059, 10.365], [-2.78, 2.863, 9.888], [-8.345, 2.863, 9.888], [-5.567, 5.741, 9.888], [-0.002, 5.741, 9.888], [-1.665, 4.584, 9.385], [-7.23, 4.584, 9.385], [-1.117, 1.706, 9.384], [-6.682, 1.706, 9.384], [-2.625, 0.254, 7.749], [-8.19, 0.254, 7.749], [-0.157, 3.131, 7.749], [-5.721, 3.131, 7.749], [-3.417, 2.656, 7.872], [-8.982, 2.656, 7.872], [-4.93, 5.534, 7.872], [-10.495, 5.534, 7.872], [-1.201, 1.574, 6.319], [-6.766, 1.574, 6.319], [-1.581, 4.452, 6.319], [-7.146, 4.452, 6.319], [-5.436, 0.012, 5.963], [-11.0, 0.012, 5.963], [-2.911, 2.89, 5.963], [-8.476, 2.89, 5.963], [-4.492, 3.999, 5.5], [-10.056, 3.999, 5.5], [-3.855, 1.121, 5.5], [-9.42, 1.121, 5.5], [-4.97, 8.704, 22.938], [-3.156, 5.836, 22.964], [-8.593, 8.6, 22.279], [-6.65, 5.795, 22.523], [-12.61, 8.682, 22.598], [-10.739, 5.732, 22.266], [-5.031, 5.111, 25.421], [-3.079, 7.996, 25.429], [-8.713, 5.078, 25.178], [-6.948, 7.954, 25.311], [-12.27, 5.085, 25.32], [-10.506, 7.952, 25.203], [-4.963, 8.652, 27.941], [-3.108, 5.774, 27.941], [-8.673, 8.652, 27.941], [-6.818, 5.774, 27.941], [-12.382, 8.652, 27.941], [-10.528, 5.774, 27.941], [-4.963, 4.815, 30.699], [-3.108, 7.693, 30.699], [-8.673, 4.815, 30.699], [-6.818, 7.693, 30.699], [-12.382, 4.815, 30.699], [-10.528, 7.693, 30.699]]}, "run_times": ["search of a film's placings with PET-MAD (104 atoms): 68 s on 16 vCPUs (AMD EPYC).", "r²SCAN+rVV10 relaxation of a slab, 5 runs (24 to 104 atoms): 59 to 659 s each on 16 vCPUs (AMD EPYC, Intel Xeon).", "r²SCAN+rVV10 levels of a slab (104 atoms): 120 s on 16 vCPUs (AMD EPYC)."]}